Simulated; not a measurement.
{"material": "amorphous Mg₀.₅Si₀.₅O₀.₉₁N₀.₃₉ on GaN", "family": "amorphous insulators on GaN and silicon carbide", "design": {"channel": "GaN", "host": "Mg", "guest": "Si", "share": 0.5, "nitrogen": 0.3}, "what": "one cell of amorphous Mg₀.₅Si₀.₅O₀.₉₁N₀.₃₉", "formula": "Mg28N22O51Si28", "method": "Quenched from the melt with the learned potential PET-MAD, which also gave the vibrations, and relaxed with its cell in r²SCAN (our DFT code). The gap with vibrations is from one snapshot, so its difference from the gap at rest is noisy. A gap is at Γ. It passes over one filled level for every 20 anions, and up to as many empty ones that are spread over fewer than ten atoms. The optical permittivity is from r²SCAN in VASP.", "check_against_measurements": {"summary": "Barriers for holes were compared with 18 photoemission values from three groups, mostly of simple oxides on GaN. A change of insulator within one group's values was 0.63 eV off, against 1.03 eV for predicting no change, but among the metal oxides alone it was hardly better than predicting no change. Barriers for electrons failed the same check (1.6 eV off, no better than no change), and oxynitrides, the interface's own dipole and the other properties are unchecked.", "properties": {"barrier for holes": {"bar": "missed, with an error in a change of 0.63 eV, where 0.5 was allowed and predicting no change gives 1.03", "least_change_taken_as_resolved": "0.65 eV"}}, "failed": {"barrier for electrons": "an error in a change of 1.63 eV, against a bar of 0.50 and 1.60 for predicting no change"}}, "known_limit": "Against 12 measured cases on GaN and SiC, ten of this method's conduction edges were within about 0.8 eV, as often high as low. MgO's was about 3 eV too low, and that of an oxide of Al and Ti 1.5 eV too high. So a change in the barrier for electrons between insulators was no better than predicting none.", "caveats": ["By our own rule, a cell is partly crystallised if its cations' strongest Bragg peak is over half a perfect crystal's. Glassy ones have 0.15 to 0.4 of it, and some lie between.", "The hybrid's gaps of these glasses can miss those of real films by about 2 eV either way. Silica's is 9.9 eV against a measured 8.9 (Afanas'ev and Stesmans, 2000), and MgO's barriers on GaN are 2.3 eV for holes and 0.1 for electrons, against a measured 1.2 and 2.8 (Supardan and colleagues, 2019)."], "quench_ps": 14.7, "partly_crystallised": false, "density_g_cm3": 2.706, "optical_permittivity_zz": 2.866, "gap_ev": {"r2scan": 3.582, "hse06": 4.45, "dielectric_dependent_pbe0": 6.037, "dielectric_dependent_pbe0_with_vibrations": 5.862}, "cations": {"Mg": {"anions_around": 4.5, "median_bond_angstrom": 2.074}, "Si": {"anions_around": 4.0, "median_bond_angstrom": 1.671}}, "largest_force_left_ev_angstrom": 0.036, "structure_from_learned_potential": {"lattice_angstrom": [[11.681, 0.0, 0.0], [0.0, 11.681, 0.0], [0.0, 0.0, 11.681]], "sites_fractional": [["O", 0.5875, 0.5766, 0.015], ["O", 0.9537, 0.2587, 0.4545], ["N", 0.3485, 0.2137, 0.2674], ["Si", 0.8303, 0.0149, 0.2822], ["N", 0.3781, 0.7035, 0.4477], ["Si", 0.264, 0.7276, 0.3645], ["N", 0.8718, 0.1968, 0.8521], ["N", 0.8073, 0.9926, 0.9602], ["Si", 0.2852, 0.7483, 0.0944], ["O", 0.5835, 0.3109, 0.6354], ["O", 0.3344, 0.7389, 0.6801], ["N", 0.3246, 0.9668, 0.5463], ["O", 0.0844, 0.9153, 0.5915], ["N", 0.2745, 0.3912, 0.1148], ["Si", 0.2063, 0.7204, 0.737], ["O", 0.9651, 0.7291, 0.47], ["O", 0.6255, 0.2537, 0.2331], ["Mg", 0.1945, 0.1695, 0.3627], ["O", 0.9378, 0.4044, 0.7544], ["Si", 0.5097, 0.6566, 0.1017], ["Si", 0.9821, 0.2075, 0.1766], ["Mg", 0.0875, 0.8622, 0.945], ["O", 0.9124, 0.615, 0.7211], ["Si", 0.539, 0.827, 0.7654], ["Mg", 0.0687, 0.5232, 0.7418], ["Mg", 0.6047, 0.1404, 0.3928], ["Si", 0.2469, 0.2559, 0.1658], ["Si", 0.4375, 0.7249, 0.5745], ["Mg", 0.6822, 0.9488, 0.6145], ["O", 0.396, 0.2132, 0.7003], ["N", 0.7383, 0.5059, 0.2737], ["Mg", 0.4048, 0.5286, 0.4859], ["Mg", 0.394, 0.6317, 0.8764], ["Mg", 0.0502, 0.3698, 0.3564], ["O", 0.173, 0.8455, 0.788], ["Si", 0.496, 0.2042, 0.6047], ["O", 0.1848, 0.2548, 0.636], ["Si", 0.822, 0.4278, 0.1875], ["Si", 0.6336, 0.2894, 0.0967], ["Mg", 0.0796, 0.0031, 0.742], ["O", 0.5106, 0.6067, 0.5907], ["N", 0.7524, 0.4764, 0.6093], ["O", 0.4308, 0.5496, 0.1593], ["Si", 0.7106, 0.3383, 0.5812], ["N", 0.1123, 0.2476, 0.23], ["Mg", 0.9714, 0.7803, 0.6414], ["Si", 0.8525, 0.1501, 0.7239], ["N", 0.5579, 0.0753, 0.5805], ["Si", 0.1902, 0.9418, 0.4957], ["Mg", 0.0833, 0.5865, 0.5018], ["Mg", 0.2364, 0.3981, 0.9356], ["O", 0.4441, 0.9053, 0.8297], ["O", 0.5212, 0.9701, 0.3909], ["N", 0.0393, 0.019, 0.9071], ["Si", 0.4056, 0.4392, 0.0709], ["Si", 0.8335, 0.2539, 0.3818], ["Mg", 0.9967, 0.2931, 0.6183], ["O", 0.4496, 0.2307, 0.4716], ["Mg", 0.9386, 0.3362, 0.9228], ["Mg", 0.7338, 0.6758, 0.2435], ["N", 0.8796, 0.3013, 0.246], ["O", 0.7538, 0.72, 0.4022], ["O", 0.1242, 0.0495, 0.4364], ["O", 0.0965, 0.4402, 0.5907], ["O", 0.9711, 0.1177, 0.6518], ["Si", 0.7933, 0.9333, 0.8321], ["N", 0.0071, 0.6875, 0.9805], ["O", 0.89, 0.9139, 0.3589], ["O", 0.5335, 0.6926, 0.7972], ["Si", 0.9207, 0.6349, 0.0866], ["Mg", 0.5537, 0.8963, 0.2426], ["Mg", 0.2546, 0.5319, 0.2202], ["Si", 0.8516, 0.8058, 0.4443], ["O", 0.9352, 0.4997, 0.1288], ["N", 0.7368, 0.5212, 0.838], ["O", 0.7166, 0.9738, 0.2176], ["O", 0.9349, 0.0782, 0.2187], ["Si", 0.9223, 0.0955, 0.9459], ["O", 0.7798, 0.0299, 0.7247], ["O", 0.2342, 0.0677, 0.76], ["Mg", 0.3166, 0.9305, 0.7211], ["O", 0.6687, 0.8704, 0.7963], ["Si", 0.1246, 0.6035, 0.9587], ["O", 0.9049, 0.7101, 0.2004], ["O", 0.3232, 0.4507, 0.6084], ["Si", 0.7099, 0.5201, 0.9797], ["O", 0.9669, 0.5102, 0.3988], ["O", 0.7988, 0.2455, 0.638], ["O", 0.4468, 0.4218, 0.3631], ["Si", 0.468, 0.9686, 0.5228], ["N", 0.2326, 0.3339, 0.4268], ["Mg", 0.8645, 0.6898, 0.865], ["O", 0.8272, 0.8783, 0.5602], ["N", 0.9844, 0.2039, 0.035], ["Mg", 0.1497, 0.1389, 0.9595], ["N", 0.5216, 0.8456, 0.6118], ["O", 0.3859, 0.4767, 0.939], ["Mg", 0.8054, 0.5371, 0.4383], ["Si", 0.8335, 0.4966, 0.7298], ["O", 0.7932, 0.632, 0.0231], ["N", 0.7128, 0.3121, 0.4393], ["O", 0.506, 0.3474, 0.081], ["O", 0.7906, 0.1128, 0.3807], ["N", 0.2118, 0.6244, 0.8442], ["O", 0.3099, 0.7574, 0.2307], ["O", 0.2031, 0.6294, 0.0788], ["O", 0.0837, 0.4706, 0.9323], ["Mg", 0.0097, 0.6526, 0.3164], ["Mg", 0.9722, 0.026, 0.5066], ["O", 0.5852, 0.7333, 0.1887], ["Mg", 0.6109, 0.3986, 0.3223], ["Mg", 0.6693, 0.0232, 0.0582], ["O", 0.8892, 0.8384, 0.793], ["Mg", 0.4458, 0.1436, 0.1234], ["O", 0.2193, 0.2618, 0.8538], ["N", 0.4126, 0.7308, 0.0249], ["N", 0.1766, 0.6126, 0.3502], ["Si", 0.3697, 0.3053, 0.3786], ["O", 0.2326, 0.8609, 0.0355], ["O", 0.5016, 0.9826, 0.1042], ["Si", 0.2632, 0.1992, 0.7392], ["N", 0.7395, 0.3948, 0.0598], ["Si", 0.2199, 0.375, 0.5652], ["Mg", 0.4058, 0.9048, 0.9925], ["O", 0.1888, 0.8393, 0.4017], ["O", 0.2778, 0.1607, 0.0657], ["Mg", 0.611, 0.5612, 0.711], ["O", 0.617, 0.1745, 0.027], ["O", 0.1138, 0.673, 0.6453]]}, "structure_after_r2scan": {"lattice_angstrom": [[11.45, -0.087, 0.221], [-0.087, 11.695, -0.014], [0.221, -0.014, 11.879]], "sites_fractional": [["O", 0.5903, 0.5756, 0.019], ["O", 0.9551, 0.2549, 0.4526], ["N", 0.3482, 0.2127, 0.2667], ["Si", 0.8293, 0.0125, 0.2817], ["N", 0.3885, 0.7082, 0.4399], ["Si", 0.2706, 0.7291, 0.363], ["N", 0.875, 0.1942, 0.8532], ["N", 0.8026, 0.9912, 0.9571], ["Si", 0.2884, 0.7502, 0.0954], ["O", 0.5803, 0.3135, 0.6337], ["O", 0.3355, 0.7428, 0.6684], ["N", 0.3245, 0.9683, 0.548], ["O", 0.0832, 0.9118, 0.5954], ["N", 0.2738, 0.39, 0.1176], ["Si", 0.2092, 0.72, 0.7339], ["O", 0.9636, 0.7297, 0.4707], ["O", 0.6249, 0.2542, 0.2373], ["Mg", 0.1866, 0.1663, 0.3612], ["O", 0.9378, 0.4065, 0.7591], ["Si", 0.5122, 0.6575, 0.1031], ["Si", 0.9809, 0.208, 0.1742], ["Mg", 0.0948, 0.8633, 0.9481], ["O", 0.9088, 0.6175, 0.7293], ["Si", 0.5362, 0.8241, 0.759], ["Mg", 0.0705, 0.5232, 0.74], ["Mg", 0.6025, 0.1403, 0.3895], ["Si", 0.249, 0.2541, 0.1672], ["Si", 0.444, 0.7269, 0.5663], ["Mg", 0.6818, 0.9573, 0.611], ["O", 0.39, 0.2169, 0.6938], ["N", 0.7393, 0.5062, 0.2771], ["Mg", 0.4057, 0.5332, 0.4778], ["Mg", 0.3964, 0.6298, 0.8828], ["Mg", 0.0526, 0.369, 0.3564], ["O", 0.1721, 0.8433, 0.7871], ["Si", 0.4936, 0.207, 0.5988], ["O", 0.176, 0.2626, 0.6428], ["Si", 0.8247, 0.429, 0.1895], ["Si", 0.6352, 0.2895, 0.1032], ["Mg", 0.0715, 0.9966, 0.7463], ["O", 0.5161, 0.6085, 0.5812], ["N", 0.7574, 0.4766, 0.6122], ["O", 0.4275, 0.5518, 0.1597], ["Si", 0.7129, 0.3396, 0.5832], ["N", 0.1111, 0.2441, 0.2297], ["Mg", 0.972, 0.7778, 0.6405], ["Si", 0.8487, 0.1512, 0.7276], ["N", 0.5574, 0.0793, 0.5759], ["Si", 0.1907, 0.9399, 0.4983], ["Mg", 0.0822, 0.5881, 0.4997], ["Mg", 0.236, 0.3933, 0.9436], ["O", 0.4398, 0.9031, 0.8248], ["O", 0.5221, 0.9718, 0.3897], ["N", 0.041, 0.0169, 0.9129], ["Si", 0.4079, 0.44, 0.0724], ["Si", 0.8353, 0.2527, 0.3816], ["Mg", 0.9914, 0.2931, 0.6165], ["O", 0.4507, 0.2313, 0.4674], ["Mg", 0.9409, 0.3355, 0.9222], ["Mg", 0.7304, 0.6757, 0.253], ["N", 0.88, 0.3023, 0.247], ["O", 0.7502, 0.7202, 0.4087], ["O", 0.122, 0.0439, 0.439], ["O", 0.0901, 0.4422, 0.586], ["O", 0.9678, 0.1151, 0.6536], ["Si", 0.7873, 0.9345, 0.8303], ["N", 0.0128, 0.6932, 0.9804], ["O", 0.8881, 0.9101, 0.3526], ["O", 0.528, 0.6893, 0.7888], ["Si", 0.923, 0.6361, 0.0857], ["Mg", 0.5475, 0.8934, 0.2439], ["Mg", 0.2534, 0.533, 0.2176], ["Si", 0.8508, 0.8074, 0.4443], ["O", 0.9412, 0.5034, 0.1312], ["N", 0.7249, 0.5082, 0.8388], ["O", 0.7145, 0.9721, 0.2188], ["O", 0.9341, 0.0771, 0.2137], ["Si", 0.9216, 0.0944, 0.9466], ["O", 0.7687, 0.0336, 0.729], ["O", 0.2265, 0.0696, 0.7545], ["Mg", 0.3138, 0.934, 0.719], ["O", 0.6665, 0.8631, 0.798], ["Si", 0.1291, 0.6061, 0.9565], ["O", 0.9034, 0.7094, 0.1992], ["O", 0.3204, 0.4545, 0.6003], ["Si", 0.7115, 0.5146, 0.9794], ["O", 0.9675, 0.5092, 0.3973], ["O", 0.7995, 0.2488, 0.6438], ["O", 0.4457, 0.4209, 0.3613], ["Si", 0.4691, 0.9704, 0.5213], ["N", 0.2283, 0.3277, 0.429], ["Mg", 0.8719, 0.701, 0.8687], ["O", 0.8304, 0.8886, 0.5553], ["N", 0.9824, 0.2051, 0.0345], ["Mg", 0.1526, 0.1378, 0.9628], ["N", 0.5272, 0.8486, 0.6083], ["O", 0.389, 0.4749, 0.9426], ["Mg", 0.804, 0.5355, 0.4404], ["Si", 0.8308, 0.4958, 0.7353], ["O", 0.8009, 0.6253, 0.0152], ["N", 0.7157, 0.3125, 0.4436], ["O", 0.5096, 0.3506, 0.0846], ["O", 0.7882, 0.1116, 0.3781], ["N", 0.2183, 0.6261, 0.8408], ["O", 0.3121, 0.7632, 0.2285], ["O", 0.205, 0.6305, 0.0768], ["O", 0.0858, 0.4728, 0.9348], ["Mg", 0.0104, 0.6505, 0.3135], ["Mg", 0.9686, 0.0194, 0.5156], ["O", 0.5866, 0.7326, 0.1899], ["Mg", 0.6125, 0.3958, 0.3282], ["Mg", 0.6692, 0.0212, 0.064], ["O", 0.8912, 0.847, 0.7863], ["Mg", 0.4463, 0.1378, 0.1255], ["O", 0.2185, 0.2613, 0.8559], ["N", 0.4195, 0.7319, 0.0256], ["N", 0.1813, 0.6131, 0.3504], ["Si", 0.3682, 0.3028, 0.3772], ["O", 0.2372, 0.8611, 0.0361], ["O", 0.4998, 0.9777, 0.1066], ["Si", 0.2554, 0.2018, 0.7379], ["N", 0.7447, 0.3942, 0.064], ["Si", 0.2154, 0.3763, 0.5628], ["Mg", 0.4114, 0.9047, 0.9888], ["O", 0.1932, 0.838, 0.4055], ["O", 0.2813, 0.1612, 0.066], ["Mg", 0.6066, 0.5575, 0.706], ["O", 0.6154, 0.1727, 0.0376], ["O", 0.1149, 0.6705, 0.6463]]}, "run_times": ["r²SCAN and HSE06 on the channel's crystal in our DFT code (4 atoms): 11 s on 16 vCPUs (Intel Xeon).", "melt, quench and vibrations of the glass with PET-MAD, 6 runs (129 atoms): 1,989 to 4,084 s each on 4 vCPUs (AMD EPYC).", "r²SCAN relaxation of the glass in our DFT code, 6 runs (129 atoms): 101 to 520 s each on 16 vCPUs (AMD EPYC, Intel Xeon).", "levels of the glass in our DFT code, once with HSE06 and twice with dielectric-dependent PBE0, 6 runs (129 atoms): 189 to 385 s each on 16 vCPUs (AMD EPYC, Intel Xeon).", "melt and quench of the insulator on the channel with PET-MAD, 10 runs (314 atoms): 998 to 2,123 s each on 16 vCPUs (AMD EPYC, Intel Xeon).", "r²SCAN relaxation of the stack in our DFT code, 10 runs (404 atoms): 343 to 2,618 s each on 16 vCPUs (AMD EPYC, Intel Xeon)."]}